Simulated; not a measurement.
{"series": "the step X–F + H₂O → X–OH + HF (X is the site's own atom), at the dangling bonds in a stack of SiO₂ on Si(001) (model 2)", "what_changes": "the site", "about": "These values are gathered from the members' own records, and the series may have further members that aren't given here. A pair of members is compared in the methods that have both. The methods disagree on it if two put it in opposite orders, each by more than any stated margin, and it's otherwise too close to tell if one is within that margin. Signs are counted likewise. A percentage is null where the mean size is within the margin. Agreement between methods doesn't show that they're right.", "quantities": [{"quantity": "the barrier from the start, in eV", "methods_and_checks": ["Plane-wave PAW DFT, with waves that fade out about a cutoff of 510 eV and end at 561, the one k-point (¼, ¼, ¼) and 0.01 eV of Gaussian smearing. A learned potential proposed each route, and r²SCAN and HSE06 each relaxed its ends and its elastic band, unless a member's note says otherwise. The other hybrids are single points on HSE06's path, and the other functionals on r²SCAN's. Each member has its own lowest route, so the partner atoms can differ, as well as what the series changes. A route has a start and an end. Each is this route's own local minimum, with the reactants or the products side by side, and their lowest form can lie well under it. A site alone was relaxed once from the clean stack's structure, with no search for lower forms. Against 10 measured activation energies of H₂'s reaction with dangling bonds and of the H's loss, with zero-point terms, HSE06 was 0.35 eV off on average (16% of their size). That missed our marks, but beat predicting no change between like cases. The others' mean misses were: HISS 0.36 eV (17%), r²SCAN 0.39 eV (18%). At the Si and Ge of a channel, its barriers counted from H₂ in the gas were on average 0.33 eV too low (21%), and its energies to free an H atom 0.48 eV too high (18%). Some of the measured barriers count from H₂ dissolved in the oxide, which could move that first error by 0.1 eV (6%) either way. Those are all in Si, SiGe, SiC or SiO₂, and no other material's, passivant's or step's energy was checked."], "members": [{"member": "a dangling bond on Si, backed by three O, at H141, 2.6 Å into the amorphous SiO₂ from interface 1, Si(001) under SiO₂", "HSE06": 1.62, "HISS": 1.64, "r²SCAN": 1.54, "r²SCAN+rVV10": 1.52, "RPBE": 1.91}, {"member": "a dangling bond on Si, backed by two O and one Si, at H134, 0.9 Å into the amorphous SiO₂ from interface 1, Si(001) under SiO₂", "note": "In r²SCAN another route's end, with the products placed otherwise, lies 0.21 eV under this one's, so the barrier from there is that much higher.", "HSE06": 1.42, "HISS": 1.47, "r²SCAN": 1.33, "r²SCAN+rVV10": 1.29, "RPBE": 1.53}], "agreement": {"margin": 0.05, "all methods": {"on_each_member's_sign": {"agree": 2, "disagree": 0}, "on_each_pair's_order": {"agree": 1, "disagree": 0}}, "HISS against HSE06": {"on_each_member's_sign": {"agree": 2, "disagree": 0}, "on_each_pair's_order": {"agree": 1, "disagree": 0}, "mean_difference": 0.035, "mean_absolute_difference_as_percent_of_the_mean_size": 2.3, "mean_absolute_difference_in_changes_between_members_as_percent_of_their_mean_size": 15.0}, "r²SCAN against HSE06": {"on_each_member's_sign": {"agree": 2, "disagree": 0}, "on_each_pair's_order": {"agree": 1, "disagree": 0}, "mean_difference": -0.085, "mean_absolute_difference_as_percent_of_the_mean_size": 5.6, "mean_absolute_difference_in_changes_between_members_as_percent_of_their_mean_size": 5.0}, "r²SCAN+rVV10 against HSE06": {"on_each_member's_sign": {"agree": 2, "disagree": 0}, "on_each_pair's_order": {"agree": 1, "disagree": 0}, "mean_difference": -0.115, "mean_absolute_difference_as_percent_of_the_mean_size": 7.6, "mean_absolute_difference_in_changes_between_members_as_percent_of_their_mean_size": 15.0}, "RPBE against HSE06": {"on_each_member's_sign": {"agree": 2, "disagree": 0}, "on_each_pair's_order": {"agree": 1, "disagree": 0}, "mean_difference": 0.2, "mean_absolute_difference_as_percent_of_the_mean_size": 13.2, "mean_absolute_difference_in_changes_between_members_as_percent_of_their_mean_size": 90.0}}}, {"quantity": "the reverse barrier, in eV", "methods_and_checks": ["Plane-wave PAW DFT, with waves that fade out about a cutoff of 510 eV and end at 561, the one k-point (¼, ¼, ¼) and 0.01 eV of Gaussian smearing. A learned potential proposed each route, and r²SCAN and HSE06 each relaxed its ends and its elastic band, unless a member's note says otherwise. The other hybrids are single points on HSE06's path, and the other functionals on r²SCAN's. Each member has its own lowest route, so the partner atoms can differ, as well as what the series changes. A route has a start and an end. Each is this route's own local minimum, with the reactants or the products side by side, and their lowest form can lie well under it. A site alone was relaxed once from the clean stack's structure, with no search for lower forms. Against 10 measured activation energies of H₂'s reaction with dangling bonds and of the H's loss, with zero-point terms, HSE06 was 0.35 eV off on average (16% of their size). That missed our marks, but beat predicting no change between like cases. The others' mean misses were: HISS 0.36 eV (17%), r²SCAN 0.39 eV (18%). At the Si and Ge of a channel, its barriers counted from H₂ in the gas were on average 0.33 eV too low (21%), and its energies to free an H atom 0.48 eV too high (18%). Some of the measured barriers count from H₂ dissolved in the oxide, which could move that first error by 0.1 eV (6%) either way. Those are all in Si, SiGe, SiC or SiO₂, and no other material's, passivant's or step's energy was checked."], "members": [{"member": "a dangling bond on Si, backed by three O, at H141, 2.6 Å into the amorphous SiO₂ from interface 1, Si(001) under SiO₂", "HSE06": 0.84, "HISS": 0.92, "r²SCAN": 0.82, "r²SCAN+rVV10": 0.82, "RPBE": 0.76}, {"member": "a dangling bond on Si, backed by two O and one Si, at H134, 0.9 Å into the amorphous SiO₂ from interface 1, Si(001) under SiO₂", "note": "In r²SCAN another route's end, with the products placed otherwise, lies 0.21 eV under this one's, so the barrier from there is that much higher.", "HSE06": 1.01, "HISS": 1.06, "r²SCAN": 0.89, "r²SCAN+rVV10": 0.86, "RPBE": 0.96}], "agreement": {"margin": 0.05, "all methods": {"on_each_member's_sign": {"agree": 2, "disagree": 0}, "on_each_pair's_order": {"agree": 0, "disagree": 0, "too_close_to_tell": 1}}, "HISS against HSE06": {"on_each_member's_sign": {"agree": 2, "disagree": 0}, "on_each_pair's_order": {"agree": 1, "disagree": 0}, "mean_difference": 0.065, "mean_absolute_difference_as_percent_of_the_mean_size": 7.0, "mean_absolute_difference_in_changes_between_members_as_percent_of_their_mean_size": 17.6}, "r²SCAN against HSE06": {"on_each_member's_sign": {"agree": 2, "disagree": 0}, "on_each_pair's_order": {"agree": 1, "disagree": 0}, "mean_difference": -0.07, "mean_absolute_difference_as_percent_of_the_mean_size": 7.6, "mean_absolute_difference_in_changes_between_members_as_percent_of_their_mean_size": 58.8}, "r²SCAN+rVV10 against HSE06": {"on_each_member's_sign": {"agree": 2, "disagree": 0}, "on_each_pair's_order": {"agree": 0, "disagree": 0, "too_close_to_tell": 1}, "mean_difference": -0.085, "mean_absolute_difference_as_percent_of_the_mean_size": 9.2, "mean_absolute_difference_in_changes_between_members_as_percent_of_their_mean_size": 76.5}, "RPBE against HSE06": {"on_each_member's_sign": {"agree": 2, "disagree": 0}, "on_each_pair's_order": {"agree": 1, "disagree": 0}, "mean_difference": -0.065, "mean_absolute_difference_as_percent_of_the_mean_size": 7.0, "mean_absolute_difference_in_changes_between_members_as_percent_of_their_mean_size": 17.6}}}, {"quantity": "the reaction energy, in eV", "methods_and_checks": ["Plane-wave PAW DFT, with waves that fade out about a cutoff of 510 eV and end at 561, the one k-point (¼, ¼, ¼) and 0.01 eV of Gaussian smearing. A learned potential proposed each route, and r²SCAN and HSE06 each relaxed its ends and its elastic band, unless a member's note says otherwise. The other hybrids are single points on HSE06's path, and the other functionals on r²SCAN's. Each member has its own lowest route, so the partner atoms can differ, as well as what the series changes. A route has a start and an end. Each is this route's own local minimum, with the reactants or the products side by side, and their lowest form can lie well under it. A site alone was relaxed once from the clean stack's structure, with no search for lower forms. Against 10 measured activation energies of H₂'s reaction with dangling bonds and of the H's loss, with zero-point terms, HSE06 was 0.35 eV off on average (16% of their size). That missed our marks, but beat predicting no change between like cases. The others' mean misses were: HISS 0.36 eV (17%), r²SCAN 0.39 eV (18%). At the Si and Ge of a channel, its barriers counted from H₂ in the gas were on average 0.33 eV too low (21%), and its energies to free an H atom 0.48 eV too high (18%). Some of the measured barriers count from H₂ dissolved in the oxide, which could move that first error by 0.1 eV (6%) either way. Those are all in Si, SiGe, SiC or SiO₂, and no other material's, passivant's or step's energy was checked."], "members": [{"member": "a dangling bond on Si, backed by three O, at H141, 2.6 Å into the amorphous SiO₂ from interface 1, Si(001) under SiO₂", "HSE06": 0.78, "HISS": 0.72, "r²SCAN": 0.73, "r²SCAN+rVV10": 0.7, "RPBE": 1.16}, {"member": "a dangling bond on Si, backed by two O and one Si, at H134, 0.9 Å into the amorphous SiO₂ from interface 1, Si(001) under SiO₂", "note": "In r²SCAN another route's end, with the products placed otherwise, lies 0.21 eV under this one's, so the barrier from there is that much higher.", "HSE06": 0.41, "HISS": 0.41, "r²SCAN": 0.43, "r²SCAN+rVV10": 0.43, "RPBE": 0.57}], "agreement": {"margin": 0.05, "all methods": {"on_each_member's_sign": {"agree": 2, "disagree": 0}, "on_each_pair's_order": {"agree": 1, "disagree": 0}}, "HISS against HSE06": {"on_each_member's_sign": {"agree": 2, "disagree": 0}, "on_each_pair's_order": {"agree": 1, "disagree": 0}, "mean_difference": -0.03, "mean_absolute_difference_as_percent_of_the_mean_size": 5.0, "mean_absolute_difference_in_changes_between_members_as_percent_of_their_mean_size": 16.2}, "r²SCAN against HSE06": {"on_each_member's_sign": {"agree": 2, "disagree": 0}, "on_each_pair's_order": {"agree": 1, "disagree": 0}, "mean_difference": -0.015, "mean_absolute_difference_as_percent_of_the_mean_size": 5.9, "mean_absolute_difference_in_changes_between_members_as_percent_of_their_mean_size": 18.9}, "r²SCAN+rVV10 against HSE06": {"on_each_member's_sign": {"agree": 2, "disagree": 0}, "on_each_pair's_order": {"agree": 1, "disagree": 0}, "mean_difference": -0.03, "mean_absolute_difference_as_percent_of_the_mean_size": 8.4, "mean_absolute_difference_in_changes_between_members_as_percent_of_their_mean_size": 27.0}, "RPBE against HSE06": {"on_each_member's_sign": {"agree": 2, "disagree": 0}, "on_each_pair's_order": {"agree": 1, "disagree": 0}, "mean_difference": 0.27, "mean_absolute_difference_as_percent_of_the_mean_size": 45.4, "mean_absolute_difference_in_changes_between_members_as_percent_of_their_mean_size": 59.5}}}, {"quantity": "the top's height over the separated reactants, with the site neutral, any molecule in the gas and any carrier at the band edge of Si, in eV", "methods_and_checks": ["Plane-wave PAW DFT, with waves that fade out about a cutoff of 510 eV and end at 561, the one k-point (¼, ¼, ¼) and 0.01 eV of Gaussian smearing. A learned potential proposed each route, and r²SCAN and HSE06 each relaxed its ends and its elastic band, unless a member's note says otherwise. The other hybrids are single points on HSE06's path, and the other functionals on r²SCAN's. Each member has its own lowest route, so the partner atoms can differ, as well as what the series changes. A route has a start and an end. Each is this route's own local minimum, with the reactants or the products side by side, and their lowest form can lie well under it. A site alone was relaxed once from the clean stack's structure, with no search for lower forms. Against 10 measured activation energies of H₂'s reaction with dangling bonds and of the H's loss, with zero-point terms, HSE06 was 0.35 eV off on average (16% of their size). That missed our marks, but beat predicting no change between like cases. The others' mean misses were: HISS 0.36 eV (17%), r²SCAN 0.39 eV (18%). At the Si and Ge of a channel, its barriers counted from H₂ in the gas were on average 0.33 eV too low (21%), and its energies to free an H atom 0.48 eV too high (18%). Some of the measured barriers count from H₂ dissolved in the oxide, which could move that first error by 0.1 eV (6%) either way. Those are all in Si, SiGe, SiC or SiO₂, and no other material's, passivant's or step's energy was checked."], "members": [{"member": "a dangling bond on Si, backed by three O, at H141, 2.6 Å into the amorphous SiO₂ from interface 1, Si(001) under SiO₂", "HSE06": 1.49, "HISS": 1.48, "r²SCAN": 1.25, "r²SCAN+rVV10": 1.04, "RPBE": 1.99}, {"member": "a dangling bond on Si, backed by two O and one Si, at H134, 0.9 Å into the amorphous SiO₂ from interface 1, Si(001) under SiO₂", "note": "In r²SCAN another route's end, with the products placed otherwise, lies 0.21 eV under this one's, so the barrier from there is that much higher.", "HSE06": 1.34, "HISS": 1.36, "r²SCAN": 1.07, "r²SCAN+rVV10": 0.85, "RPBE": 1.68}], "agreement": {"margin": 0.05, "all methods": {"on_each_member's_sign": {"agree": 2, "disagree": 0}, "on_each_pair's_order": {"agree": 1, "disagree": 0}}, "HISS against HSE06": {"on_each_member's_sign": {"agree": 2, "disagree": 0}, "on_each_pair's_order": {"agree": 1, "disagree": 0}, "mean_difference": 0.005, "mean_absolute_difference_as_percent_of_the_mean_size": 1.1, "mean_absolute_difference_in_changes_between_members_as_percent_of_their_mean_size": 20.0}, "r²SCAN against HSE06": {"on_each_member's_sign": {"agree": 2, "disagree": 0}, "on_each_pair's_order": {"agree": 1, "disagree": 0}, "mean_difference": -0.255, "mean_absolute_difference_as_percent_of_the_mean_size": 18.0, "mean_absolute_difference_in_changes_between_members_as_percent_of_their_mean_size": 20.0}, "r²SCAN+rVV10 against HSE06": {"on_each_member's_sign": {"agree": 2, "disagree": 0}, "on_each_pair's_order": {"agree": 1, "disagree": 0}, "mean_difference": -0.47, "mean_absolute_difference_as_percent_of_the_mean_size": 33.2, "mean_absolute_difference_in_changes_between_members_as_percent_of_their_mean_size": 26.7}, "RPBE against HSE06": {"on_each_member's_sign": {"agree": 2, "disagree": 0}, "on_each_pair's_order": {"agree": 1, "disagree": 0}, "mean_difference": 0.42, "mean_absolute_difference_as_percent_of_the_mean_size": 29.7, "mean_absolute_difference_in_changes_between_members_as_percent_of_their_mean_size": 106.7}}}]}